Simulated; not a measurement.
{"formula": "AgCd2GaSe4", "space_group": "Cm", "property": "Raman spectrum", "method": {"name": "harmonic modes at Γ, from force constants by displacements in r²SCAN+rVV10, and Born charges and Raman tensors by perturbation theory in r²SCAN, with Placzek's formula for a powder's areas at 532 nm and 300 K, off resonance", "program": "The DFT code, with our own scripts for the modes, their symmetries and their areas", "known_error": "In our tests on 40 insulators, half of 110 measured Raman lines were met within 1.4%, and nine in ten within 7%."}, "notes": ["Strongest means of largest area. Widths aren't calculated, and a narrow line may stand taller.", "Only a few kinds of bond are examined in naming a mode's motion, so it may also stretch others.", "Stability away from Γ wasn't calculated.", "The remaining notes are on the crystal's structure and ground state.", "r²SCAN+rVV10 puts Cu's and Ag's filled d levels too high, so such a compound's gap is typically 0.6 to 1.1 eV too narrow, and can close."], "caution": "Some of these results are doubtful; see the notes after them.", "structure": {"cell": {"a": 15.322, "b": 4.169, "c": 7.362, "beta": 115.85}, "sites": [["Ag", "2a", 0, 0, 0], ["Cd", "2a", 0.2301, 0, 0.8917], ["Cd", "2a", 0.7533, 0, 0.4414], ["Ga", "2a", 0.4923, 0, 0.4619], ["Se", "2a", 0.0377, 0, 0.6782], ["Se", "2a", 0.3154, 0, 0.3036], ["Se", "2a", 0.5635, 0, 0.2344], ["Se", "2a", 0.8103, 0, 0.8243]], "relaxed_in": "r²SCAN+rVV10", "starting_structure": "a calculated one from the Materials Project"}, "values": {"lines_allowed_by_symmetry": 21, "strongest_line_cm-1": null, "strongest_line_percent_of_area": null, "strongest_line_efficiency_1e-9_per_cm_per_sr": null, "total_efficiency_1e-9_per_cm_per_sr": null, "lines": [{"frequency_cm-1": 18, "symmetry": "A″", "area_percent_of_strongest": null, "kinetic_energy_and_motion": "Ag 47%, Se 32%, Cd 20%"}, {"frequency_cm-1": 30, "symmetry": "A′", "area_percent_of_strongest": null, "kinetic_energy_and_motion": "Ag 36%, Cd 34%, Se 28%"}, {"frequency_cm-1": 36, "symmetry": "A″", "area_percent_of_strongest": null, "kinetic_energy_and_motion": "Cd 67%, Se 31%"}, {"frequency_cm-1": 40, "symmetry": "A′", "area_percent_of_strongest": null, "kinetic_energy_and_motion": "Cd 45%, Se 32%"}, {"frequency_cm-1": 43, "symmetry": "A′", "area_percent_of_strongest": null, "kinetic_energy_and_motion": "Se 34%, Cd 32%, Ag 20%"}, {"frequency_cm-1": 55, "symmetry": "A″", "area_percent_of_strongest": null, "kinetic_energy_and_motion": "Ga 42%, Se 39%"}, {"frequency_cm-1": 110, "symmetry": "A′", "area_percent_of_strongest": null, "kinetic_energy_and_motion": "Ag 37%, Cd 27%, Se 27%"}, {"frequency_cm-1": 118, "symmetry": "A′", "area_percent_of_strongest": null, "kinetic_energy_and_motion": "Ag 46%, Cd 32%, Se 18%"}, {"frequency_cm-1": 130, "symmetry": "A′", "area_percent_of_strongest": null, "kinetic_energy_and_motion": "Cd 49%, Se 33%"}, {"frequency_cm-1": 155, "symmetry": "A″", "area_percent_of_strongest": null, "kinetic_energy_and_motion": "Se 63%, Ag 29%"}, {"frequency_cm-1": 160, "symmetry": "A″", "area_percent_of_strongest": null, "kinetic_energy_and_motion": "Se 70%, Cd 29%"}, {"frequency_cm-1": 165, "symmetry": "A′", "area_percent_of_strongest": null, "kinetic_energy_and_motion": "Se 75%, Cd 20%"}, {"frequency_cm-1": 166, "symmetry": "A′", "area_percent_of_strongest": null, "kinetic_energy_and_motion": "Se 78%, Cd 21%"}, {"frequency_cm-1": 169, "symmetry": "A″", "area_percent_of_strongest": null, "kinetic_energy_and_motion": "Se 57%, Ga 39%; stretches Ga–Se"}, {"frequency_cm-1": 177, "symmetry": "A′", "area_percent_of_strongest": null, "kinetic_energy_and_motion": "Se 83%"}, {"frequency_cm-1": 189, "symmetry": "A′", "area_percent_of_strongest": null, "kinetic_energy_and_motion": "Se 72%, Cd 24%"}, {"frequency_cm-1": 192, "symmetry": "A′", "area_percent_of_strongest": null, "kinetic_energy_and_motion": "Se 89%"}, {"frequency_cm-1": 204, "symmetry": "A″", "area_percent_of_strongest": null, "kinetic_energy_and_motion": "Se 63%, Cd 37%"}, {"frequency_cm-1": 206, "symmetry": "A′", "area_percent_of_strongest": null, "kinetic_energy_and_motion": "Se 64%, Cd 35%"}, {"frequency_cm-1": 227, "symmetry": "A′", "area_percent_of_strongest": null, "kinetic_energy_and_motion": "Ga 58%, Se 41%; stretches Ga–Se"}, {"frequency_cm-1": 261, "symmetry": "A′", "area_percent_of_strongest": null, "kinetic_energy_and_motion": "Ga 62%, Se 38%; stretches Ga–Se"}], "optical_modes_by_where_symmetry_allows_them": {"Raman and infrared": "14A′ + 7A″"}, "mean_electronic_permittivity": null}, "ground_state": {"method": "r²SCAN+rVV10", "program": "dft", "energy_above_hull_meV_per_atom": 50, "magnetic_order": "none"}, "notes_on_the_results": {"notes": ["In r²SCAN+rVV10 the crystal has almost no gap, so any laser would be in resonance.", "In r²SCAN+rVV10 the least direct gap is only 0.12 eV, under our limit of 0.3 eV, below which the response to a field may not be converged.", "In r²SCAN+rVV10 the least direct gap is only 0.12 eV, under our limit of 0.7 eV, below which a response of third order depends strongly on the gap, and may not be converged. So the lines' areas, the permittivity and any longitudinal frequency are unsettled, and nothing that rests on them counts as a value.", "Its lines under 50 cm⁻¹ aren't counted among the strongest, in the shares or in the efficiencies. They lie close to the laser's own line, and their areas go nearly as the inverse square of an unsure frequency. As calculated, and in percent of the strongest line above 50 cm⁻¹, those areas are 13 at 18, 14 at 30, 2 at 36, under 1 at 40 and 2 at 43 cm⁻¹.", "By the unsettled areas, the line of largest area above 50 cm⁻¹, at 261 cm⁻¹ and of symmetry A′, has an efficiency of 247360 × 10⁻⁹ per cm and steradian, and 40% of the area of all the transverse lines above 50 cm⁻¹. Together, they have 619805 × 10⁻⁹ per cm and steradian.", "In the vibration at 261 cm⁻¹, with the largest move of an atom taken as 0.1 Å, the first-order changes of length include −0.05 to +0.17 Å for Ga–Se (2.36 to 2.53 Å long, and changing most at 2.36), −0.02 to +0.01 Å for Cd–Se (2.56 to 2.73 Å long, and changing most at 2.63) and −0.02 to +0.01 Å for Ag–Se (2.61 to 2.67 Å long, and changing most at 2.61).", "For the three strongest lines above 50 cm⁻¹ by the unsettled areas, the sites with at least 15% of the kinetic energy are: Ga (62%) and Se3 (35%) in the A′ line at 261 cm⁻¹; Ga (58%) and Se2 (35%) in the A′ line at 227 cm⁻¹; Se4 (38%), Se1 (21%) and Cd1 (20%) in the A′ line at 189 cm⁻¹. An element's sites are numbered in the structure's order.", "With a least direct gap of only 0.12 eV in r²SCAN+rVV10, the Raman strengths are rough, and in our test a gap of 1.2 eV gave ZnO the wrong strongest line. They grow fast as a gap narrows, so any error in the gap shows in them, and a laser of 2.33 eV that is near the real gap, or above it, gives other strengths, by resonance.", "The lowest frequency is too near zero to tell whether the crystal would distort, since for such a vibration a real one under 20 cm⁻¹ can't be told from an imaginary one.", "Polar modes are given at their transverse frequencies, with only the Raman area that is scattered within about 15 cm⁻¹ of those. Their longitudinal and oblique waves scatter at other frequencies, up to 272 cm⁻¹, and are left out of the lines, the total and the shares.", "The remaining notes are on the crystal's structure and ground state.", "Another structure of this formula, one from Alexandria in space group I-42m, lies 48 meV per atom below the crystal."]}, "run_times": {"this_property": ["r²SCAN+rVV10 finite-difference Γ-point phonons with their ground state (8 atoms, 200 k-points): 3.8 min on 16 vCPUs (AMD EPYC).", "r²SCAN+rVV10 finite-difference Γ-point phonons with their ground state (8 atoms, 768 k-points): 13 min on 16 vCPUs (AMD EPYC).", "r²SCAN DFPT permittivity and Born charges with their ground state (8 atoms, 200 k-points, 2,000-point k-mesh for the density and further k-points of its own for the field's response): 13 s on one H100 GPU.", "r²SCAN DFPT Raman tensors and χ⁽²⁾ with their ground state (8 atoms, 108 k-points, 1,372-point k-mesh for the density and further k-points of its own for the field's response): 35 min on 16 vCPUs (Intel Xeon).", "Together these used 14 vCPU-hours and 13 s of an H100."]}}